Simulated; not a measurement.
{"formula": "Rb3PaNp2Se6", "space_group": "C2/m", "property": "Mössbauer parameters", "of": {"nucleus": "237Np"}, "method": {"name": "r²SCAN+rVV10", "program": "dft", "known_error": "In our tests its isomer shifts missed 6 measured ones by 6 mm/s on average, of a range of 92."}, "notes": ["The parameters are for atoms at rest. They are calculated with harder PAW data than usual. Velocities are for the γ ray of 59.54 keV. The coupling is eQVzz, for the ground level's tabulated quadrupole moment Q of +3886 mb (Stone, IAEA, INDC(NDS)-0833, 2021).", "The isomer shift is against NpAl₂, from the density at the nucleus by a straight line that is fitted to the measured shifts of 6 sites. So few sites, of which only one is in a metal, make the known error itself unsure. The one of Np(VI) was missed by 16 mm/s when it was left out of the fit. We haven't compared this nucleus's calculated couplings with measured ones.", "Spin–orbit coupling is left out, which can move the gradients at and beside Pa and Np. In our tests it moved some heavy elements' by next to nothing, and Bi's in Bi₂Se₃ by over half.", "The gradients are those of the magnetic state, whose order, uneven filling of the orbitals or slight distortion can give a site a gradient or an asymmetry that the structure's symmetry forbids.", "The remaining notes are on the crystal's structure and ground state.", "Few compounds of Pa have been made, so a missing competing phase is likelier than usual.", "A partly filled 5f shell has several states in r²SCAN, and a calculation can end in one that is up to 0.1 eV per atom above the lowest, with another gap and another ranking of the magnetic orders.", "The ground state's moments on protactinium and neptunium are the spins alone, without the orbital moments that spin–orbit coupling brings. The real moments on protactinium and neptunium, and their order, may be quite different, or they may vanish.", "r²SCAN puts the filled 5f levels of protactinium and neptunium too high and the empty ones too low, which can close a gap, and then makes its magnetic order unreliable.", "r²SCAN+rVV10 can give a metal moments that are too large, or that the real one lacks, and can choose the wrong order."], "caution": "The crystal's structure or ground state is in some doubt; see the notes after the results.", "structure": {"cell": {"a": 7.435, "b": 12.851, "c": 8.307, "beta": 107.2}, "sites": [["Rb", "2a", 0, 0, 0], ["Rb", "4g", 0, 0.3321, 0], ["Pa", "2d", 0, 0.5, 0.5], ["Np", "4h", 0, 0.168, 0.5], ["Se", "4i", 0.2398, 0, 0.703], ["Se", "8j", 0.2331, 0.3361, 0.7034]], "relaxed_in": "r²SCAN+rVV10", "starting_structure": "a calculated one from the Alexandria database"}, "values": {"sites": {"Np": {"isomer_shift_mm_per_s": 24, "quadrupole_coupling_mm_per_s": null}}}, "ground_state": {"method": "r²SCAN+rVV10", "program": "dft", "energy_above_hull_meV_per_atom": 13, "magnetic_order": "ferromagnetic", "kind_of_order_is_decided_in_this_method": false}, "notes_on_the_results": {"notes": ["At Np the calculation gives a quadrupole coupling eQVzz of +19.32 mm/s, from Vzz = +9.87 at 56° to its shortest bond (to Se) and η = 0.15, with Vzz in 10²¹ V/m².", "No quadrupole coupling is given as a value, since the f shell may be partly filled, and this calculation can't be relied on for which of its orbitals are filled.", "No hyperfine field is given, since at Np it usually comes mostly from the 5f electrons' orbital moment, which needs spin–orbit coupling.", "The remaining notes are on the crystal's structure and ground state.", "The magnetic order is undecided, since the states that were compared may fill their orbitals differently."]}, "run_times": {"this_property": ["r²SCAN+rVV10 single point with electric field gradients (12 atoms, 567 k-points, spin-polarised, 800 eV cutoff): 9.4 min on 32 vCPUs (Intel Xeon).", "r²SCAN+rVV10 single point with electric field gradients (12 atoms, 240 k-points, spin-polarised, 800 eV cutoff): 17 min on 16 vCPUs (Intel Xeon).", "Together these used 9.7 vCPU-hours."]}}